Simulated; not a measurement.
{"formula": "MgIrSn", "space_group": "P4/nmm", "property": "relaxed structure and formation energy", "method": {"name": "r²SCAN", "program": "our DFT code", "known_error": "On alloys and other crystals with few anions or none in our tests, it missed measured formation enthalpies by 0.05 eV per atom and volumes by 1.5% on average. Its competing phases and elements may have used any of our builds. Put on one zero, their energies agreed within 0.13 meV per atom in nine of ten, but about one magnetic run in fifty ended in another state."}, "notes": ["A learned potential took the relaxation's first steps, and DFT finished it. No distortion of lower symmetry was looked for, except any that an order of spins or orbitals brings, so the crystal may be unstable against one.", "The values with spin–orbit coupling rest on a further run, with no atom moved. All the others leave it out. In our tests on six compounds, our DFT code and VASP differed by 0.01 eV per atom on average in the coupling's effect on the formation energy.", "The hull is built from a list of measured and predicted phases of these elements, in the same method. Most of those were relaxed by a learned potential and then loosely by DFT, which in a few left the potential's cell as it was.", "In our tests the cohesive energies of 22 transition metals missed by 0.4 eV per atom on average, and a compound carries its elements' errors in proportion.", "The states at the Fermi level are averaged over about 0.1 eV.", "The formation energy is relative to hcp Mg, fcc Ir and grey Sn.", "r²SCAN puts grey tin, the reference for Sn, about 0.1 eV per atom too far below white tin, the metal (against the real difference in Mehl et al., arXiv:2010.07168). So a metal's formation energy can be about 0.1 eV too high for each Sn atom, as our fit to measured intermetallics also finds, with a wide scatter. That changes its energy above the hull only where elemental Sn is a competing phase."], "caution": "Some of these results are doubtful; see the notes after them.", "values": {"formation_energy_eV_per_atom": -0.39, "energy_above_hull_meV_per_atom": 17, "cohesive_energy_eV_per_atom": 4.42, "band_gap_eV": 0.0, "states_at_fermi_level_per_eV_per_atom": 0.39, "unenhanced_sommerfeld_coefficient_mJ_per_K2_per_mol_of_atoms": 0.91, "density_g_per_cm3": 9.5, "volume_Å3_per_atom": 19.53, "magnetic_order": "none", "formation_energy_with_spin_orbit_eV_per_atom": -0.371, "band_gap_with_spin_orbit_eV": 0.0, "states_at_fermi_level_with_spin_orbit_per_eV_per_atom": 0.4, "dimensions_of_bonding": 3, "is_polar": false, "nearest_neighbours_Å": {"Ir–Sn": 2.72, "Mg–Ir": 2.75}, "neighbours": {"Mg": "4 Ir at 2.75 Å and 5 Sn (1 at 2.95 and 4 at 3.04 Å) [1 more Sn at 3.40 Å]", "Ir": "4 Sn at 2.72 Å, 4 Mg at 2.75 Å and 4 Ir at 3.04 Å", "Sn": "4 Ir at 2.72 Å and 5 Mg (1 at 2.95 and 4 at 3.04 Å) [1 more Mg at 3.40 Å]"}, "lowest_mixture_of_other_formulas": [{"formula": "Mg2IrSn", "space_group": "P6_3/mmc", "share_of_atoms": 0.5, "formation_energy_eV_per_atom": -0.452, "structure_is_from": "OQMD"}, {"formula": "IrSn2", "space_group": "Fm-3m", "share_of_atoms": 0.25, "formation_energy_eV_per_atom": -0.298, "structure_is_from": "the Materials Project"}, {"formula": "Mg2Ir3Sn", "space_group": "P-3m1", "share_of_atoms": 0.25, "formation_energy_eV_per_atom": -0.427, "structure_is_by_analogy": true}], "energy_above_that_mixture_meV_per_atom": 17}, "structure": {"origin_choice": 2, "cell": {"a": 4.294, "c": 6.355}, "sites": [["Mg", "2c", 0.25, 0.25, 0.2716], ["Ir", "2a", 0.75, 0.25, 0], ["Sn", "2c", 0.25, 0.25, 0.7364]], "relaxed_in": "r²SCAN", "before_relaxation": {"source": "a calculated one from the Alexandria database", "space_group": "P4/nmm", "origin_choice": 2, "cell": {"a": 4.328, "c": 6.385}, "sites": [["Mg", "2c", 0.25, 0.25, 0.2711], ["Ir", "2a", 0.75, 0.25, 0], ["Sn", "2c", 0.25, 0.25, 0.7336]]}}, "notes_on_the_results": {"notes": ["Another structure of this formula, one from OQMD in space group F-43m, lies 6 meV per atom below the crystal. That structure has a formation energy of −0.396 eV per atom and 20.2 Å³ per atom, and is listed with 3 atoms in its primitive cell. On its own mesh of k-points, that structure's gap is zero in r²SCAN.", "No lower state came from starting with parallel spins."]}, "run_times": {"relaxation_and_ground_state": ["The learned potential PET-MAD, first guess at the structure, which DFT may not use (6 atoms): 12 s on 4 vCPUs (AMD EPYC).", "Our DFT code, r²SCAN single point, 5 runs (6 atoms): from 9 s (72 k-points, spin-polarised) to 22 s (720 k-points) on 4 vCPUs (Intel Xeon), summing to 64 s.", "Our DFT code, r²SCAN relaxation (6 atoms, 288 k-points, 6 steps): 9 s on 4 vCPUs (AMD EPYC).", "Our DFT code, r²SCAN relaxation (6 atoms, 720 k-points, 4 steps): 14 s on 16 vCPUs (Intel Xeon).", "Our DFT code, r²SCAN single point with band energies (6 atoms, 384 k-points, bands at 186 k-points): 28 s on 4 vCPUs (Intel Xeon).", "Our DFT code, r²SCAN single point with density of states (6 atoms, 245 k-points, 1,960-point k-mesh for the density of states): 20 s on 4 vCPUs (Intel Xeon).", "Our DFT code, r²SCAN+SOC single point with density of states (6 atoms, 245 k-points, 1,960-point k-mesh for the density of states): 26 s on 16 vCPUs (Intel Xeon).", "Together these used 20 vCPU-minutes."]}}